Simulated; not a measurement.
{"title": "Cl₂ breaking the Si–Si back bond of (*Si)(*SiH)SiCl₂, on Si(110), with one H on each top Si atom (after 1 HCl)", "sort": "cleavage of a back bond", "process": "chemical etching, by neutral molecules or atoms in a vacuum, with no ions, light or solvent", "equation": "(*Si)(*SiH)SiCl₂ + Cl₂(g) → (*SiH)SiCl₃ + *SiCl", "notation": "A star marks an atom that is bound to the rest of the solid, a dot a dangling bond, and (g) one molecule or atom in the gas.", "surface": "Si(110), with one H on each top Si atom. On the reacting Si atom, Cl took the place of H. The surface had already been through (*Si)(*SiH)₂SiCl + HCl(g) → (*Si)(*SiH)SiCl₂ + *SiH₂. Each earlier step gave the lowest such product that a search found, whatever its barrier.", "molecules": ["Cl₂, chlorine"], "series": [{"series": "A molecule breaks one of a surface atom's bonds (the proton's relay: none; the surface: Si(110), with one H on each top Si atom; the site: 1; the bond: to *Si (a back bond); the atom's end groups: Cl₂; the atom's bonds to the solid: 2; the earlier steps: 1 × HCl)", "what_changes": "the etchant", "here": "Cl₂"}, {"series": "A molecule breaks one of a surface atom's bonds (the etchant: Cl₂; the proton's relay: none; the surface: Si(110), with one H on each top Si atom; the site: 1; the atom's end groups: Cl₂; the atom's bonds to the solid: 2; the earlier steps: 1 × HCl; the kind of bond: one to the solid)", "what_changes": "the bond", "here": "to *Si (a back bond)"}, {"series": "A molecule breaks one of a surface atom's bonds (the etchant: Cl₂; the proton's relay: none; the atom's end groups: Cl₂; the atom's bonds to the solid: 2; the earlier steps: 1 × HCl; the kind of bond: one to the solid)", "what_changes": "the surface and its site, and where an atom has unlike bonds the one that breaks", "here": "Si(110), with one H on each top Si atom; site 1; (*Si)(*SiH)SiCl₂; bond to *Si (a back bond)"}, {"series": "A molecule breaks one of a surface atom's bonds (the etchant: Cl₂; the proton's relay: none; the surface: Si(110), with one H on each top Si atom; the site: 1; the atom's end groups at first: Cl; the kind of bond: one to the solid; the earlier steps' gas: HCl)", "what_changes": "the number of earlier steps on that atom, and where an atom has unlike bonds the one that breaks", "here": "1, (*Si)(*SiH)SiCl₂, bond to *Si (a back bond)"}, {"series": "A molecule breaks one of a surface atom's bonds (the etchant: X₂; the proton's relay: none; the surface: Si(110), with one H on each top Si atom; the site: 1; the bond: to *Si (a back bond); the atom's end groups: X₂; the atom's bonds to the solid: 2; the earlier steps: 1 × HX)", "what_changes": "the halogen X", "here": "Cl"}], "method": {"slab": "The slab was cut from the bulk crystal, with 5 atomic layers and an H-capped back. The lowest layer and its H are held. For this record DFT relaxed all but the 24 held atoms of the slab's 86 (Si₆₀H₂₄Cl₂), in a periodic cell of 11.53 by 10.87 Å at 90° (1.25 nm²) that is 27.5 Å high. The cell's sides and the held atoms' places were set beforehand, with our DFT code, another plane-wave PAW code.", "dft": "Plane-wave PAW DFT in VASP 6.6.1, with a cutoff of 500 eV, a 2×2 mesh of k-points shifted from Γ by 0.5 and 0.5 of a step, Gaussian smearing of 0.01 eV and a dipole correction. Each gas is one molecule in a box, at the same cutoff. The PAW datasets are VASP's Cl_h, H_GW and Si, whose projectors are applied in real space on slabs. Structures were converged on r²SCAN+rVV10's own forces, to 0.03 eV/Å unless a doubt says otherwise, by our optimiser, in which a learned potential only chooses the next point. Each energy is then a single point from a fresh start, with its total moment held at a whole number. Where a closed shell on a slab had orbitals that polarise easily, or a narrow gap, a start with opposed moments was tried too, and a triplet if that won, if the gap was narrow or, in r²SCAN+rVV10, if one atom had filled and empty levels close together. A molecule with a small gap was tried at other total moments. Other methods began from r²SCAN+rVV10's moments, and on a slab kept an open shell's total. The lowest state is given, and that search can miss a lower one. The values in HSE06-D3(BJ), rev-vdW-DF2 and RPBE are such single points on r²SCAN+rVV10's structures, and not those methods' own minima or saddles. RPBE has no dispersion term, so can put a state that dispersion binds, as it does a large adsorbed molecule, far too high. Short launches in RPBE start each run, seed its spins, and print the charges of r²SCAN+rVV10's orbitals, which they then hold still. Their energies and forces, of which VASP can warn, aren't used. HSE06's exact exchange is on VASP's coarser grid (PRECFOCK = Fast), which by an estimate puts about 1% of such cases off by 0.02 to 0.05 eV, or over 10% of a small value.", "search": "Paths were searched with the potential PET-MAD (PET-MAD-S 1.6, learned from r²SCAN without spin), with D3(BJ) added. From 1 choice of reacting atoms it relaxed 112 poses with the bonds half made, tried to climb from 18 of them to saddles, and drove the bonds from 26 other starts, and found 3 paths, repeats included. One of the lowest paths was then tried in DFT. Each saddle has a negative curvature in DFT, and was followed down on both sides. A lower path, or another reaction altogether, may exist. Any barrier between the gas and the path's start wasn't searched for in DFT. Beside those counts, a second search from 40 new starts, with another learned potential, offered DFT no further path. Paths that begin after some other reaction were refused. That was so for 3 of the first search's tries, so another reaction may come first. The lowest product was also sought by a second search, from new starts.", "clusters": "A value “on a cluster” is the slab's in HSE06-D3(BJ), plus the named method's less HSE06-D3(BJ)'s on H16Cl4Si7, which is cut from each structure around the reacting atoms, with H on its 13 cut bonds. A gas is its own cluster. Those runs are PySCF's, all-electron and scalar-relativistic (X2C), with density fitting and no counterpoise correction. The functionals are in x2c-TZVPPall with added diffuse functions, and the VV10 and rVV10 terms are evaluated on densities that were converged without them. Whatever the cluster leaves out, such as most of a molecule's binding by dispersion, stays the hybrid's. As a test of the cut, the change from r²SCAN+rVV10 to HSE06-D3(BJ) in the barrier differs by 0.04 eV between cluster and slab, or 4% of that value. In six steps of deposition, ωB97M-V's values on a cluster lay a mean 0.07 eV (6%) from its values on the whole slab in our DFT code, mostly binding more, and 0.19 eV (25%) for one adsorption.", "zero_point_terms": "They are harmonic, from the vibrations of 11 atoms at and around the reacting bonds, with all the others held. DFT's are from central differences of 0.03 Å, which soften the turning of an X–H, so that a free H₂'s or HF's reads up to about 200i cm⁻¹. "}, "known_errors": ["Where 17 saddles from the same search were set against experiments, mostly for small molecules on silicon and metals, r²SCAN+rVV10's energy from the gas was off by 0.38 eV on average (70% of their mean size), and too low in 16. Against seven measured activation energies of eliminations from silanes, halodisilanes and germanes in the gas, r²SCAN+rVV10 with zero-point terms was off by 0.18 eV on average (8%), and missed our mark on the changes between like reactions (0.28 eV off, or about 100% of their mean size). On those molecules ωB97M-V (7%) and CCSD(T) (5%) met our marks. The highest step of one atom's removal didn't predict the measured activation energies of eight whole etches of Si and SiO₂, and missed our mark. Three of those, all by halogens or their atoms, had a stage for which no path to a stable product was found, and the other five were off by 0.8 eV on average (about 80%). These checks, and any counts of repeated searches, are from calculations in our DFT code, another code. The quickest 26 of 28 steps that were searched afresh in both codes had the same sort of outcome, though in one a search found only a part of the path. Their r²SCAN+rVV10 barriers and other energies differed by a mean 0.018 eV (under 2%), and by at most 0.05 eV but for two reaction energies (0.13 and 0.28 eV), whose searches probably found different products. The other 2 weren't compared.", "In a random 44 steps with a whole barrier, a harder search from another seed moved that by a mean 0.04 eV (3%), and lowered no highest saddle by over 0.05 eV, but in two it found only a barrier 0.3 or 0.5 eV (5 or 48%) higher. Of eight with a partial or stray path, it lowered one by 1.05 eV (75% of those barriers' mean). Of 11 with no barrier, it gave a saddle in one. ", "Energies are electronic ones, extrapolated to no smearing, with no zero-point, thermal or entropy terms and no spin–orbit coupling. They hold for this slab and coverage, and the slab's size wasn't varied for this case.", "A surface that earlier steps prepared may not be in its lowest form. ", "An earlier step can leave the site far uphill, by up to 4 eV on diamond and SiC and about 1 eV on H-ended (110) faces of Si and Ge. The next step can relieve that strain, which may then be half or more of its reaction energy."], "doubts": ["In this step both of the molecule's halves form new bonds. A step in which one atom is taken and the rest escapes as a radical wasn't searched, and may be easier."], "reacting_bonds": {"mechanism_searched": "The reacting Si atom gains Cl, and the Si atom from which it parts gains Cl.", "site_and_mechanism": "directly", "bonds_to_form": ["Si49–Cl87", "Si46–Cl88"], "bonds_to_break": ["Cl87–Cl88", "Si49–Si46"]}, "outcome": "One saddle was found on the path.", "values": [{"quantity": "barrier", "definition": "The energy of the saddle less that of the path's start.", "eV": {"r²SCAN+rVV10": 1.25, "HSE06-D3(BJ)": 1.29, "rev-vdW-DF2": 1.18, "RPBE": 1.46, "ωB97M-V on a cluster": 1.37}, "agreement": "The slab's 3 methods with dispersion span 0.11 eV, or 9% of r²SCAN+rVV10's value.", "zero_point_term_to_add_eV": {"r²SCAN+rVV10": 0.0}}, {"quantity": "saddle's energy from the gas", "definition": "The energy of the saddle less that of the reactants apart. It's negative where the saddle lies below the gas's level.", "eV": {"r²SCAN+rVV10": 1.01, "HSE06-D3(BJ)": 1.04, "rev-vdW-DF2": 0.92, "RPBE": 1.6, "ωB97M-V on a cluster": 1.13}, "agreement": "The slab's 3 methods with dispersion agree on the sign, and span 0.12 eV, or 12% of r²SCAN+rVV10's value. RPBE, without dispersion, has the same sign as r²SCAN+rVV10.", "zero_point_term_to_add_eV": {"r²SCAN+rVV10": 0.01}}, {"quantity": "reverse barrier", "definition": "The energy of the saddle less that of the path's end.", "eV": {"r²SCAN+rVV10": 5.36, "HSE06-D3(BJ)": 5.15, "rev-vdW-DF2": 4.94, "RPBE": 5.34, "ωB97M-V on a cluster": 5.53}, "agreement": "The slab's 3 methods with dispersion span 0.42 eV, or 8% of r²SCAN+rVV10's value.", "zero_point_term_to_add_eV": {"r²SCAN+rVV10": -0.05}}, {"quantity": "largest rise", "definition": "Each method's own largest rise from one state to a later one, between the reactants and the products, among the states that it calculated. In r²SCAN+rVV10 it's from the path's start to the saddle.", "eV": {"r²SCAN+rVV10": 1.25, "HSE06-D3(BJ)": 1.29, "rev-vdW-DF2": 1.18, "RPBE": 1.6, "ωB97M-V on a cluster": 1.37}, "agreement": "The slab's 3 methods with dispersion span 0.11 eV, or 9% of r²SCAN+rVV10's value.", "zero_point_term_to_add_eV": {"r²SCAN+rVV10": 0.0}}, {"quantity": "adsorption energy", "definition": "The energy of the path's start less that of the reactants apart. It's negative where the gas binds, before it reacts. Only places near the reacting sites were searched.", "eV": {"r²SCAN+rVV10": -0.24, "HSE06-D3(BJ)": -0.25, "rev-vdW-DF2": -0.26, "RPBE": 0.14, "ωB97M-V on a cluster": -0.23}, "agreement": "The slab's 3 methods with dispersion agree on the sign, and span 0.02 eV, or 8% of r²SCAN+rVV10's value. RPBE, without dispersion, has the opposite sign to r²SCAN+rVV10.", "zero_point_term_to_add_eV": {"r²SCAN+rVV10": 0.01}}, {"quantity": "reaction energy", "definition": "The energy of the path's end less that of the reactants apart. It's negative where the step releases energy. The product is the minimum in which this path ends, and may not be the lowest.", "eV": {"r²SCAN+rVV10": -4.35, "HSE06-D3(BJ)": -4.11, "rev-vdW-DF2": -4.02, "RPBE": -3.74, "ωB97M-V on a cluster": -4.39}, "agreement": "The slab's 3 methods with dispersion agree on the sign, and span 0.33 eV, or 8% of r²SCAN+rVV10's value. RPBE, without dispersion, has the same sign as r²SCAN+rVV10.", "zero_point_term_to_add_eV": {"r²SCAN+rVV10": 0.06}}], "rate_constants": {"about": "log₁₀ of rates in s⁻¹ over one saddle at one site, by harmonic transition-state theory. Each takes its method's energies, and r²SCAN+rVV10's quantum vibrations of the atoms that the zero-point terms cover, with those under 50 cm⁻¹ raised to that. The spread is that of the methods with dispersion. It isn't the whole error, since tunnelling, other paths, anharmonic motion and the other atoms' entropy are left out. None is given where a barrier is too low for the theory, or from a molecule that the method binds by under 3kT. They haven't been checked against measurements, and aren't rates of growth or etching.", "tables": [{"of": "From the gas over the saddle. It's for a free site and an ideal gas at 1 Torr, and holds while adsorbed molecules mostly desorb again. None is given where they would mostly fill the site.", "rates": [{"celsius": 25, "log10_per_second": {"r²SCAN+rVV10": -15.3, "HSE06-D3(BJ)": -15.9, "rev-vdW-DF2": -13.8, "RPBE": -25.4, "ωB97M-V on a cluster": -17.5}, "spread_in_decades": 3.7}, {"celsius": 250, "log10_per_second": {"r²SCAN+rVV10": -7.6, "HSE06-D3(BJ)": -8.0, "rev-vdW-DF2": -6.8, "RPBE": -13.4, "ωB97M-V on a cluster": -8.9}, "spread_in_decades": 2.1}, {"celsius": 600, "log10_per_second": {"r²SCAN+rVV10": -3.4, "HSE06-D3(BJ)": -3.6, "rev-vdW-DF2": -2.9, "RPBE": -6.9, "ωB97M-V on a cluster": -4.2}, "spread_in_decades": 1.3}]}, {"of": "From the path's start over the saddle. The molecule can desorb instead, so this doesn't rank gases by how readily they react.", "rates": [{"celsius": 25, "log10_per_second": {"r²SCAN+rVV10": -9.1, "HSE06-D3(BJ)": -9.8, "rev-vdW-DF2": -7.9, "RPBE": null, "ωB97M-V on a cluster": -11.2}, "spread_in_decades": 3.3}, {"celsius": 250, "log10_per_second": {"r²SCAN+rVV10": -0.1, "HSE06-D3(BJ)": -0.5, "rev-vdW-DF2": 0.6, "RPBE": null, "ωB97M-V on a cluster": -1.3}, "spread_in_decades": 1.9}, {"celsius": 600, "log10_per_second": {"r²SCAN+rVV10": 4.7, "HSE06-D3(BJ)": 4.5, "rev-vdW-DF2": 5.1, "RPBE": null, "ωB97M-V on a cluster": null}}]}, {"of": "Backwards from the path's end over the saddle.", "rates": [{"celsius": 25, "log10_per_second": {"r²SCAN+rVV10": -77.4, "HSE06-D3(BJ)": -73.8, "rev-vdW-DF2": -70.3, "RPBE": -77.2, "ωB97M-V on a cluster": -80.3}, "spread_in_decades": 10.0}, {"celsius": 250, "log10_per_second": {"r²SCAN+rVV10": -38.6, "HSE06-D3(BJ)": -36.6, "rev-vdW-DF2": -34.6, "RPBE": -38.5, "ωB97M-V on a cluster": -40.3}, "spread_in_decades": 5.7}, {"celsius": 600, "log10_per_second": {"r²SCAN+rVV10": -18.0, "HSE06-D3(BJ)": -16.8, "rev-vdW-DF2": -15.6, "RPBE": -18.0, "ωB97M-V on a cluster": -19.0}, "spread_in_decades": 3.4}]}]}, "notes": ["A separate search over sites and conformers found no product of this equation alone that lies more than 0.05 eV below this path's."], "states": {"about": "All of these are r²SCAN+rVV10's, unless a key names another method. An atom's number is its place in the cell, and a bonded neighbour is any atom within about 1.3 times the sum of the covalent radii, which at a saddle can be a mere contact. Energies count from the surface before the step, with any arriving gas far away. An imaginary wavenumber is from DFT's curvature along a direction that the optimiser's model gave, so its size is roughly a lower limit. Stiff vibrations are the harmonic ones above 1300 cm⁻¹, of the atoms around the reacting bonds alone. A slab's gap and edges are those of the whole thin slab at its k-points, surface states and underside included, so they aren't the material's own. Those points omit Γ, so they can overstate even the slab's gap, and serve only to compare states. Where a molecule has no bound empty level, its LUMO is a state of its box. The dipole is the whole cell's, and is positive where its positive end is on top. Bader's charges are left out where their basins were doubtful, and on a slab with covalent bonds between like atoms, where their signs can mislead. Hirshfeld's are on another scale, and are usually several times smaller. ", "in_order": [{"state": "the surface before the step", "is": "a minimum", "lengths_Å": {"Si49–Si46": 2.44}, "stiff_vibrations_per_cm": [2158], "bonded_neighbours_Å": {"Si46": "Si39 2.36, Si37 2.36, Si28 2.42, Si49 2.44", "Si49": "Cl85 2.10, Cl84 2.10, Si56 2.36, Si46 2.44"}, "hirshfeld_charges_e": {"Si46": 0.01, "Si49": 0.18}, "gap_eV": {"r²SCAN+rVV10": 2.03, "HSE06-D3(BJ)": 2.47}, "band_edges_from_the_vacuum_eV": {"r²SCAN+rVV10": {"highest_filled": -5.55, "lowest_empty": -3.52}, "HSE06-D3(BJ)": {"highest_filled": -5.81, "lowest_empty": -3.34}}, "dipole_e_Å": -0.19}, {"state": "the arriving gas", "is": "a molecule of Cl₂", "lengths_Å": {"Cl87–Cl88": 1.99}, "bonded_neighbours_Å": {"Cl87": "Cl88 1.99", "Cl88": "Cl87 1.99"}, "hirshfeld_charges_e": {"Cl87": 0.0, "Cl88": 0.0}, "homo_lumo_gap_eV": {"r²SCAN+rVV10": 3.5, "HSE06-D3(BJ)": 4.8}}, {"state": "the path's start", "is": "a minimum", "energy_eV": -0.24, "lengths_Å": {"Si49–Cl87": 6.92, "Si46–Cl88": 5.97, "Cl87–Cl88": 2.01, "Si49–Si46": 2.43}, "stiff_vibrations_per_cm": [2158], "bonded_neighbours_Å": {"Si46": "Si39 2.36, Si37 2.36, Si28 2.42, Si49 2.43", "Si49": "Cl85 2.10, Cl84 2.10, Si56 2.36, Si46 2.43", "Cl87": "Cl88 2.01", "Cl88": "Cl87 2.01"}, "hirshfeld_charges_e": {"Si46": 0.01, "Si49": 0.18, "Cl87": -0.01, "Cl88": 0.05}, "gap_eV": {"r²SCAN+rVV10": 1.52, "HSE06-D3(BJ)": 2.24}, "dipole_e_Å": -0.27}, {"state": "the saddle", "is": "a saddle", "energy_eV": 1.01, "lengths_Å": {"Si49–Cl87": 4.38, "Si46–Cl88": 3.64, "Cl87–Cl88": 2.02, "Si49–Si46": 2.69}, "angles_deg": {"Cl88–Cl87–Si49": 30, "Si46–Si49–Cl87": 103, "Cl87–Cl88–Si46": 172, "Si49–Si46–Cl88": 50}, "stiff_vibrations_per_cm": [2175], "bonded_neighbours_Å": {"Si46": "Si37 2.38, Si39 2.39, Si28 2.46, Si49 2.69", "Si49": "H86 1.82, Cl84 2.09, Cl85 2.14, Si56 2.31, Si46 2.69", "Cl87": "Cl88 2.02", "Cl88": "Cl87 2.02"}, "hirshfeld_charges_e": {"Si46": 0.02, "Si49": 0.17, "Cl87": 0.03, "Cl88": 0.11}, "gap_eV": {"r²SCAN+rVV10": 0.88, "HSE06-D3(BJ)": 1.51}, "dipole_e_Å": -0.25}, {"state": "the path's end", "is": "a minimum", "energy_eV": -4.35, "lengths_Å": {"Si49–Cl87": 2.04, "Si46–Cl88": 2.09, "Cl87–Cl88": 3.23, "Si49–Si46": 5.61}, "stiff_vibrations_per_cm": [2144], "bonded_neighbours_Å": {"Si46": "Cl88 2.09, Si37 2.33, Si39 2.33, Si28 2.33", "Si49": "Cl87 2.04, Cl85 2.04, Cl84 2.06, Si56 2.36", "Cl87": "Si49 2.04", "Cl88": "Si46 2.09"}, "hirshfeld_charges_e": {"Si46": 0.08, "Si49": 0.27, "Cl87": -0.08, "Cl88": -0.03}, "gap_eV": {"r²SCAN+rVV10": 2.09, "HSE06-D3(BJ)": 2.53}, "dipole_e_Å": -0.33}]}, "structures": {"about": "Positions in Å of the reacting groups and the atoms that hold them, with the vacuum along +z. The minima and saddles are r²SCAN+rVV10's. The slab is periodic in its plane, so two bonded atoms may be printed a cell apart.", "the path's start": "Si28 5.76 4.04 11.17; Si37 3.80 1.29 13.08; Si39 7.66 1.35 13.01; Si46 5.72 2.67 13.16; Si49 5.36 3.79 15.30; Si56 3.75 5.48 14.94; Cl84 4.11 2.59 16.49; Cl85 6.83 3.82 16.80; H86 6.50 5.07 14.47; Cl87 10.57 1.30 19.11; Cl88 9.14 0.95 17.73", "the saddle": "Si28 5.77 4.03 11.22; Si37 3.84 1.34 13.12; Si39 7.65 1.34 13.13; Si46 5.74 2.76 13.33; Si49 5.24 4.17 15.56; Si56 3.57 5.60 14.84; Cl84 4.18 2.72 16.65; Cl85 5.84 5.29 17.28; H86 6.61 5.07 14.77; Cl87 8.37 2.84 18.32; Cl88 7.39 2.64 16.57", "the path's end": "Si28 5.77 4.10 11.03; Si37 3.79 1.30 12.88; Si39 7.71 1.31 12.89; Si46 5.74 2.56 12.78; Si49 4.25 5.48 17.33; Si56 3.41 5.79 15.15; Cl84 2.47 5.40 18.36; Cl85 5.31 7.04 18.14; H86 6.71 5.63 15.82; Cl87 5.27 3.77 17.82; Cl88 5.69 3.53 14.63"}, "run_times": ["search for the lowest product with the learned potential PET-MAD and D3(BJ), 2 runs (86 to 88 atoms): 197 to 218 s each on 16 vCPUs (AMD EPYC).", "relaxations with the learned potential PET-MAD and D3(BJ) (86 atoms): 115 s on 8 vCPUs (AMD EPYC).", "search for the step's paths with the learned potential PET-MAD and D3(BJ) (88 atoms): 6,359 s on 16 vCPUs (AMD EPYC).", "starts for a second search with the learned potential PET-MAD and D3(BJ) (88 atoms): 349 s on 8 vCPUs (AMD EPYC).", "searches for saddles and their ends with a learned potential, and not DFT (88 atoms): 210 s on one shared H100.", "first guesses at the step's saddles with the learned potential PET-MAD and D3(BJ) (88 atoms): 268 s on 16 vCPUs (AMD EPYC).", "relaxations with a learned potential, and not DFT (88 atoms): 61 s on one shared H100.", "checks of the proposed structures with the learned potential PET-MAD and D3(BJ) (88 atoms): 16 s on 8 vCPUs (AMD EPYC).", "single points of a molecule or a capped cluster in HSE06-D3(BJ), ωB97M-V, r²SCAN+rVV10, in a triple-zeta basis, in PySCF, 2 runs (2 to 25 atoms): 11 to 289 s each on 8 vCPUs (AMD EPYC, Intel Xeon).", "single points of a molecule or a capped cluster in HSE06-D3(BJ), ωB97M-V, r²SCAN+rVV10, in a triple-zeta basis, in PySCF, 3 runs (27 atoms): 237 to 277 s each on 16 vCPUs (AMD EPYC, Intel Xeon)."]}